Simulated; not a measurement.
{"formula": "Mg3Pd4Ga", "space_group": "I4/mmm", "property": "surface energy and work function", "of": {"face": "(1 0 1)", "terminations": ["Mg, with Pd at 0.54 Å and Mg at 1.03 Å beneath it as cut", "Pd, with Ga at 0.49 Å beneath it as cut"]}, "method": {"name": "r²SCAN on a slab", "program": "dft", "known_error": "In our r²SCAN tests, work functions were 0.2 eV too low on average and up to 0.7 (37 faces of 16 crystals), and five elements' mean surface energies within 21% of measurement; compounds' are untested."}, "notes": ["The surface stress is rough: in our test on one face of a metal, it went from 0.8 to 1.9 N/m with the mesh and the thickness.", "The slab's two sides differ, so its energy and stress are their means, and any pair of numbers is in the order of the terminations.", "The slab is bare and stoichiometric. A learned potential (PET-OMat) chose its cut and starting positions, from which r²SCAN relaxed it, with its middle held. A reconstruction may have been missed, and no other thickness was tried."], "structure": {"cell": {"a": 4.32, "c": 13.125}, "sites": [["Mg", "2a", 0, 0, 0], ["Mg", "4e", 0, 0, 0.2501], ["Pd", "8g", 0, 0.5, 0.1198], ["Ga", "2b", 0, 0, 0.5]], "relaxed_in": "r²SCAN", "starting_structure": "a calculated one from the Alexandria database", "slab": {"atoms": 24, "thickness_A": 12.3, "surface_cell": {"a": 4.32, "b": 7.24, "gamma": 107.4}}}, "values": {"mean_surface_energy_J_per_m2": 1.33, "work_function_eV": [3.63, 4.57], "mean_tensile_surface_stress_averaged_over_directions_N_per_m": 1.6, "outer_atoms_move_out_from_slab_middle_A": [{"Mg": -0.09}, {"Pd": -0.22}]}, "ground_state": {"method": "r²SCAN", "program": "dft", "energy_above_hull_meV_per_atom": 1, "magnetic_order": "none"}, "notes_on_the_results": {"notes": ["The cut breaks 26.8 Mg–Pd (2.67 to 2.75 Å), 13.4 Pd–Pd (3.05 Å), 6.7 Mg–Ga (3.05 Å), 6.7 Mg–Mg (3.05 Å) and 6.7 Pd–Ga (2.67 Å) bonds per nm², for the two new faces together.", "Another cut of this face gives 1.36 J/m², as the mean of its two sides.", "Another cut of this face gives 1.35 J/m²."]}, "run_times": {"this_property": ["The learned potential PET-OMat, first guess at the structure, which DFT may not use (8 atoms): 8 s on 4 vCPUs (AMD EPYC).", "The learned potential PET-OMat, screening and relaxations of candidate slabs, 3 runs (at most 112 atoms): from 34 s (1 face) to 3.6 min (14 faces) on 16 vCPUs (AMD EPYC), summing to 4.8 min.", "r²SCAN relaxation in a fixed cell, 7 runs (cell with vacuum): from 12 s (16 atoms, 81 k-points, 4 steps) to 3.1 min (48 atoms, 25 k-points, 4 steps) on 16 vCPUs, summing to 6.8 min.", "r²SCAN single point, 9 runs: from 20 s (32 atoms, 81 k-points, cell with vacuum) to 4.2 min (48 atoms, 56 k-points, cell with vacuum) on 16 vCPUs, summing to 8.5 min.", "r²SCAN single point, 4 runs: from 63 s (16 atoms, 169 k-points, cell with vacuum) to 3.0 min (8 atoms, 1,664 k-points) on 4 vCPUs (Intel Xeon), summing to 7.1 min.", "Together these used 5.8 vCPU-hours.", "These runs were for 7 cuts of its faces together."]}}